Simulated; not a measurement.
{"material": "amorphous Sn₃₈In₃₅Si₂₇ oxide", "nominal_atomic_percent": {"In": 12.39, "O": 64.6, "Si": 9.56, "Sn": 13.45}, "how_its_cells_were_made": "The learned potential PET-MAD-S 1.6 cooled 6 melts of about 98 atoms (starting temperature 3500 to 4300 K) at 77 to 95 K/ps, with its pressure corrected to DFT's, to 45% of their starting temperature, and then to 300 K in a few ps. VASP, in r²SCAN+rVV10 without spin, then relaxed each glass's atoms and volume at 0 K. Springs kept the hot anions from pairing. So fast a quench leaves more disorder than a real glass has, and the composition may really crystallise or unmix.", "cells": 6, "density": {"method": "The volume that VASP's r²SCAN+rVV10 gave after the learned potential's quench.", "known_error": "It was 4% from the measured density (root mean square) in 45 oxide glasses and dense films.", "g_per_cm3": 5.57}, "thermal_conductivity": {"method": "Calculated by the harmonic theory of Allen and Feldman, in r²SCAN+rVV10 without spin, by our plane-wave PAW DFT code. That relaxed each cell's atoms again at its volume, to 0.003 eV/Å, and found its force constants by perturbation theory, at 500 eV and Γ. They were interpolated to 4×4×4 wavevectors, with the long-ranged forces of the Born charges. A mode's diffusivity sums its couplings to the others by the heat flux, and we gave that sum's delta function a Gaussian's standard deviation of 1.2 meV, which is four spacings of the lower half of the modes. The modes have Bose–Einstein statistics, and the structure is frozen at every temperature. Anharmonicity, the long free paths of sound waves, any electrons' heat and a film's interfaces are left out.", "known_error": "It usually reads low, and it failed its check on films. For about 55 bulk oxide glasses at room temperature, it gave a median 0.8 of the measured value, and 0.65 to 1.1 for eight in ten. About a quarter of those were measured as diffusivities, which we multiplied by our own heat capacities. For 19 oxide and nitride films the median was 0.8 too, but that range was 0.5 to 1.6, and it predicted the changes between one laboratory's films no better than assuming none. In–Zn and In–Ga–Zn oxides read 0.45 to 0.75, and no oxide of Hf or Zr could be checked. Other temperatures are nearly unchecked, and the cold values can be much lower still, as Si₃N₄'s was at 100 K.", "numerical_tests": "In tests on three to fourteen oxide cells each, other k-points, a higher cutoff or HSE06 moved the value at 300 K by under 2%. Twice the atoms moved Al₂O₃'s by 2%, and SiO₂'s by −1 ± 8%. VASP's force constants, with our own sum, agreed within 3% in two cells.", "cautions": ["Some of these results are doubtful; see the notes after them."], "at_300_k_w_per_m_k": 0.669, "its_standard_error_over_the_cells": 0.01, "by_cell_at_300_k_w_per_m_k": {"1": 0.678, "2": 0.697, "3": 0.645, "4": 0.647, "5": 0.716, "6": 0.632}, "thermal_diffusivity_at_300_k_mm2_per_s": 0.29, "by_temperature_w_per_m_k": {"100 K": 0.383, "150 K": 0.5, "200 K": 0.578, "250 K": 0.631, "300 K": 0.669, "400 K": 0.717, "500 K": 0.744, "600 K": 0.761}, "notes_on_the_results": {"cautions": ["In cell 2, some interpolated modes away from Γ are imaginary, and are left out."]}}, "minimum_thermal_conductivity": {"method": "Cahill and Pohl's formula, for comparison, with the speeds of sound from Voigt's averages of VASP's r²SCAN+rVV10 elastic constants. For those a learned potential proposed how the ions follow a strain.", "known_error": "For about 75 oxides and nitrides, the value at 300 K was a median 1.0 times the measured one, and 0.7 to 1.6 for eight in ten. Such cells' Young's moduli average about a fifth under the measured ones, so the speeds are probably a tenth low.", "longitudinal_and_transverse_speeds_km_per_s": [5.08, 2.67], "at_300_k_w_per_m_k": 0.94, "at_high_temperature_w_per_m_k": 1.1}, "thermodynamics": {"method": "Our harmonic sums over the same r²SCAN+rVV10 modes of our DFT code, at constant volume.", "known_error": "They weren't checked against measurements. They leave out anharmonicity, expansion, the glass transition and the configurational entropy.", "heat_capacity_j_per_g_k": {"100 K": 0.174, "150 K": 0.258, "200 K": 0.324, "250 K": 0.375, "300 K": 0.414, "400 K": 0.467, "500 K": 0.5, "600 K": 0.52}, "vibrational_entropy_at_300_k_j_per_k_and_mole_of_atoms": 19.0, "zero_point_energy_mev_per_atom": 76.2}, "vibrations": {"method": "Our sums over the same harmonic r²SCAN+rVV10 modes and Allen–Feldman diffusivities of our DFT code, with the cells pooled. A participation ratio is 1 where all atoms share a mode's energy equally.", "known_error": "They weren't checked against measurements. In four cells of various glasses, VASP's wavenumbers agreed within about 5 cm⁻¹ (root mean square). So small a cell describes the lowest band poorly, and overstates a localised mode's participation ratio.", "columns": ["per cent of the modes", "their mean diffusivity in mm²/s", "per cent of the conductivity at 300 K", "their mean participation ratio at Γ", "per cent of the infrared intensity at Γ, by the Born charges of every cell"], "by_wavenumber_per_cm": {"0 to 100": [9.0, 0.561, 24.1, 0.23, 1.0], "100 to 200": [18.5, 0.388, 33.1, 0.34, 5.5], "200 to 300": [15.5, 0.268, 17.9, 0.38, 9.7], "300 to 400": [11.9, 0.191, 8.7, 0.3, 10.0], "400 to 500": [11.2, 0.179, 6.6, 0.27, 14.8], "500 to 600": [10.8, 0.179, 5.4, 0.24, 13.4], "600 to 700": [7.9, 0.145, 2.6, 0.15, 10.3], "700 to 800": [4.1, 0.064, 0.5, 0.09, 4.5], "800 to 900": [4.1, 0.092, 0.5, 0.08, 10.6], "900 to 1000": [4.0, 0.091, 0.4, 0.08, 10.8], "1000 to 1100": [2.6, 0.103, 0.2, 0.06, 7.9], "1100 to 1200": [0.5, 0.042, 0.0, 0.03, 1.6]}}, "dielectric_response": {"method": "Perturbation theory in r²SCAN+rVV10 by our DFT code, on a shifted 2×2×2 mesh, with the ions' part from the harmonic modes at Γ. One soft mode can dominate that part in a cell, so these are medians over every cell.", "known_error": "These weren't themselves checked against measurements. In 356 oxide cells both constants were a median 2% above those of a method in VASP, whose static constant erred by about 25% against measured oxides. That one was 1.6 to 1.8 times too high for five of nine films with much La or Zr, and only 0.4 to 0.6 of the four highest measured constants, those of Nb₂O₅, SrTa₂O₆, LaLuO₃ and a bismuth borate.", "electronic_dielectric_constant": 3.7, "static_dielectric_constant": 11.8, "mean_born_charges_e": {"In": 3.33, "O": -1.95, "Si": 3.36, "Sn": 3.98}}, "run_times": ["r²SCAN+rVV10 relaxation, perturbation theory with a field and Allen–Feldman sums in our DFT code, 6 runs (96 to 99 atoms): 446 to 623 s each on 16 vCPUs (AMD EPYC)."]}